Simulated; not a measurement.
{"formula": "Cu2PtO5", "space_group": "C2/c", "property": "magnetic moments under pressure", "method": {"name": "r²SCAN, from cells of slightly less and more volume with the shape and atoms relaxed, at 0 K", "program": "dft", "known_error": "In our tests of r²SCAN on three strongly magnetic metals, the net moment's fall with pressure was within 12% of the measured one in two of them, but three times too small in YFe₂, and in 29 crystals whose d ln m/d ln V was 1 or more, another meta-GGA found no magnetic order in half, and typically differed by a factor of two in the rest."}, "notes": ["The values leave out spin–orbit coupling.", "The remaining notes are on the crystal's structure and ground state.", "Without a U, r²SCAN can turn an insulating oxide or halide with moments into a metal.", "r²SCAN can give a metal moments that are too large, or that the real one lacks, and can choose the wrong order."], "caution": "The crystal's structure or ground state is in some doubt; see the notes after the results.", "structure": {"cell": {"a": 9.697, "b": 5.147, "c": 7.021, "beta": 110.79}, "sites": [["Cu", "8f", 0.1289, 0.4857, 0.2191], ["Pt", "4a", 0, 0, 0], ["O", "4e", 0, 0.8087, 0.25], ["O", "8f", 0.0822, 0.3405, 0.4496], ["O", "8f", 0.1921, 0.1616, 0.1428]], "relaxed_in": "r²SCAN", "starting_structure": "a calculated one from the Alexandria database"}, "values": {"log_moment_slope_with_log_volume": -0.02, "hydrostatic_bulk_modulus_GPa": 179}, "ground_state": {"method": "r²SCAN", "program": "dft", "energy_above_hull_meV_per_atom": 65, "magnetic_order": "antiferromagnetic"}, "notes_on_the_results": {"notes": ["With 2% less and more volume (steps of 0.02 in ln V), and the shape and atoms relaxed, in the same magnetic order, the pressure changes by +3.77 and −3.40 GPa, which is a bulk modulus of 179 GPa. Each 1% of volume changes a by 0.50%, b by 0.26% and c by 0.32%, and the angles too.", "The integral of the spin density's size, which is 0.38 μB per atom, changes by 0.00% when squeezed and by −0.07% when stretched, so d ln m/d ln V is −0.02.", "The remaining notes are on the crystal's structure and ground state.", "In its magnetic order, a distortion strains the crystal by up to 0.3% and shifts atoms by up to 0.04 Å, which is averaged out in the structure that is given."]}, "run_times": {"this_property": ["r²SCAN relaxation in a fixed cell, 11 runs (32 atoms, 315 k-points, spin-polarised): from 2.1 min (1 step) to 6.3 min (6 steps) on 16 vCPUs (AMD EPYC), summing to 50 min."]}}